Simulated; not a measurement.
{"formula": "LiCe2O2S2", "space_group": "C2/m", "property": "relaxed structure and formation energy", "method": {"name": "r²SCAN", "program": "dft", "known_error": "On compounds other than oxides and halides in our tests, it missed measured formation enthalpies by 0.06 eV per atom and volumes by 1.6% on average. Its competing phases and elements may have used any of our builds. Put on one zero, their energies agreed within 0.13 meV per atom in nine of ten, but about one magnetic run in fifty ended in another state."}, "notes": ["A learned potential took the relaxation's first steps, and DFT finished it. No distortion of lower symmetry was looked for, except any that an order of spins or orbitals brings, so the crystal may be unstable against one.", "The hull is built from a list of measured and predicted phases of these elements, in the same method. Most of those were relaxed by a learned potential and then loosely by DFT, which in a few left the potential's cell as it was.", "The formation energy is relative to bcc Li, fcc Ce, O₂ molecules and orthorhombic S₈.", "Our list of phases has no other structure of this formula, so none was compared.", "r²SCAN leaves the 4f electron of trivalent Ce at the Fermi level, which can make an insulator a metal. A partly filled 4f shell has several states in r²SCAN, and a calculation can end in one that is up to 0.1 eV per atom above the lowest.", "r²SCAN can give a metal moments that are too large, or that the real one lacks, and can choose the wrong order.", "The moment on Ce is the spin alone, without the orbital moment, which opposes the spin and is usually larger."], "caution": "Some of these results are doubtful; see the notes after them.", "values": {"formation_energy_eV_per_atom": -2.797, "energy_above_hull_meV_per_atom": 33, "cohesive_energy_eV_per_atom": 5.81, "band_gap_eV": 0.0, "states_at_fermi_level_per_eV_per_atom": 0.85, "unenhanced_sommerfeld_coefficient_mJ_per_K2_per_mol_of_atoms": 1.99, "density_g_per_cm3": 5.3, "volume_Å3_per_atom": 17.16, "magnetic_order": "ferromagnetic", "kind_of_order_is_decided_in_this_method": false, "net_moment_μB_per_formula_unit": 1.0, "dimensions_of_bonding": 3, "is_polar": false, "nearest_neighbours_Å": {"Li–O": 1.93, "Ce–O": 2.23, "Li–S": 2.77}, "neighbours": {"Li": "2 O at 1.93 Å (180° apart) and 4 S at 2.77 Å [LiO₂S₄ octahedron, uneven bonds, angles 87 to 93°]", "Ce": "3 O (2 at 2.23 and 1 at 2.34 Å), 5 S (1 at 2.90, 2 at 3.01 and 2 at 3.21 Å), 3 Li (1 at 3.39 and 2 at 3.42 Å) and 5 Ce (2 at 3.67, 1 at 3.70 and 2 at 3.80 Å) [1 more S at 3.99 Å]", "O": "1 Li at 1.93 Å and 3 Ce (2 at 2.23 and 1 at 2.34 Å)", "S": "2 Li at 2.77 Å and 5 Ce (1 at 2.90, 2 at 3.01 and 2 at 3.21 Å)"}, "shortest_distances_of_other_pairs_Å": {"Li–Li": 3.8}, "lowest_mixture_of_other_formulas": [{"formula": "Ce4O4S3", "space_group": "Pbam", "share_of_atoms": 0.786, "formation_energy_eV_per_atom": -3.19, "structure_is_from": "the Materials Project"}, {"formula": "Li2S", "space_group": "Fm-3m", "share_of_atoms": 0.214, "formation_energy_eV_per_atom": -1.511, "structure_is_from": "the Materials Project"}], "energy_above_that_mixture_meV_per_atom": 33}, "structure": {"cell": {"a": 10.843, "b": 3.8, "c": 6.838, "beta": 121.52}, "sites": [["Li", "2a", 0, 0, 0], ["Ce", "4i", 0.192, 0, 0.7365], ["O", "4i", 0.1995, 0, 0.084], ["S", "4i", 0.4332, 0, 0.6641]], "relaxed_in": "r²SCAN", "before_relaxation": {"source": "a calculated one from the Alexandria database", "space_group": "C2/m", "cell": {"a": 10.898, "b": 3.804, "c": 6.829, "beta": 121.22}, "sites": [["Li", "2a", 0, 0, 0], ["Ce", "4i", 0.1914, 0, 0.7356], ["O", "4i", 0.2003, 0, 0.085], ["S", "4i", 0.4329, 0, 0.6628]]}}, "notes_on_the_results": {"notes": ["The states at the Fermi level are averaged over about 0.1 eV. Its bands overlap so little that this average may be what gives it most of them, so they and the Sommerfeld coefficient are only rough.", "Through its 2 O and 4 S, Li shares faces with 2 Ce, edges with 2 Li and 6 Ce, and corners with 8 Ce. Through its 3 O and 5 S, Ce shares faces with 1 Li and 3 Ce, edges with 3 Li and 6 Ce, and corners with 4 Li and 4 Ce.", "The magnetic order is undecided, since the lowest states are too close to rank with confidence.", "Any gap is under 0.05 eV, as the valence and conduction bands touch or nearly do. They are at most 0.04 eV apart."]}, "run_times": {"relaxation_and_ground_state": ["The learned potential PET-MAD, first guess at the structure, which DFT may not use (7 atoms): 9 s on 4 vCPUs (Intel Xeon).", "r²SCAN single point, 9 runs (7 atoms): from 12 s (288 k-points, light settings) to 33 s (288 k-points, spin-polarised, light settings) on 4 vCPUs (Intel Xeon), summing to 3.3 min.", "r²SCAN single point, 13 runs (spin-polarised): from 6 s (14 atoms, 150 k-points, light settings) to 32 s (14 atoms, 512 k-points) on 16 vCPUs, summing to 3.6 min.", "r²SCAN relaxation (7 atoms, 320 k-points, spin-polarised, 6 steps): 20 s on 16 vCPUs (AMD EPYC).", "r²SCAN single point (14 atoms, 144 k-points, spin-polarised, light settings): 1.8 min on 16 vCPUs (Intel Xeon).", "r²SCAN single point with band energies, 2 runs (7 atoms, 1,024 k-points, spin-polarised): 22 s (bands at 30 k-points) and 31 s (bands at 484 k-points) on 16 vCPUs (Intel Xeon).", "Together these used 2.0 vCPU-hours."]}}